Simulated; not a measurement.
{"formula": "Cs(NH3)NH2", "space_group": "Pnma", "property": "quasiparticle band gap", "method": {"name": "G₀W₀ from r²SCAN, without phonons or spin–orbit coupling, but for the values that name the coupling", "program": "dft", "known_error": "In our tests on 44 semiconductors without heavy atoms, none an oxide, G₀W₀ from r²SCAN missed the measured band gap by 0.15 eV on average, and was more often too wide."}, "notes": ["For the gap with spin–orbit coupling, each band edge is moved as the coupling moves it in r²SCAN.", "Excitons absorb light below this gap: by some tens of meV in a covalent semiconductor, by up to several tenths of an eV in an oxide, and by 1 to 4 eV where molecular ions or separate groups, such as NO₂⁻ or VO₄³⁻, hold them.", "The DFT code gives the quasiparticle levels, and our own scripts extrapolate them in plane waves and k-points and interpolate them onto a denser mesh of k-points.", "Coordinates of k are in the reciprocal axes of the conventional cell."], "caution": "Some of these results are doubtful; see the notes after them.", "structure": {"cell": {"a": 7.167, "b": 5.336, "c": 9.915}, "sites": [["Cs", "4c", 0.2205, 0.25, 0.071], ["N", "4c", 0.1426, 0.25, 0.376], ["N", "4c", 0.4945, 0.25, 0.7398], ["H", "4c", 0.1252, 0.25, 0.4784], ["H", "4c", 0.1362, 0.25, 0.756], ["H", "4c", 0.2849, 0.25, 0.3667], ["H", "8d", 0.0488, 0.5933, 0.2928]], "relaxed_in": "r²SCAN", "starting_structure": "a calculated one from the Materials Project"}, "values": {"band_gap_eV": 5.27, "gap_type": "indirect, but nearly direct", "valence_top_at": "zone-boundary point k = (0, 0, 0.5)", "conduction_bottom_at": "Γ", "least_direct_gap_eV": 5.29, "least_direct_gap_at": "Γ", "numerical_error_eV": 0.07, "quasiparticle_weight_at_valence_top": 0.78, "quasiparticle_weight_at_conduction_bottom": 0.86, "gap_between_the_same_states_in_r²SCAN_eV": 3.15, "gap_between_the_same_states_with_bare_exchange_eV": 11.1, "band_gap_with_spin_orbit_eV": 5.28, "least_direct_gap_with_spin_orbit_eV": 5.3}, "ground_state": {"method": "r²SCAN", "program": "dft", "energy_above_hull_meV_per_atom": 0, "band_gap_eV": 3.14, "magnetic_order": "none"}, "notes_on_the_results": {"notes": ["Other k-points, in another valley or along a flat band, lie so near an edge in energy that whether the gap is direct is too close to tell. Taken at face value, the valence band is 0.01 eV lower at the zone-boundary point k = (0.5, 0, 0) than at the zone-boundary point k = (0, 0, 0.5).", "In r²SCAN the valence-band top is at a point near k = (0.3, 0, 0), where G₀W₀'s band is too near its own top to tell which is higher.", "On 16 k-points, with the screening and the empty bands cut off at 100 eV, G₀W₀'s gap is an unconverged 4.91 eV. Extrapolating the mesh, from 8 and 16 points, changes that by −0.03 eV. Extrapolating the basis, by runs with harder PAW files and cutoffs of up to 260 eV on a coarser mesh, and by a remainder that is fitted to higher cutoffs in small cells, changes it by +0.39 eV. The numerical error is about ±0.07 eV, mostly from the basis.", "Spin–orbit coupling changes r²SCAN's gap by under 0.02 eV.", "The remaining notes are on the crystal's structure and ground state.", "Learned potentials relaxed some other structures of this formula and put them higher, and DFT didn't calculate them, so one may still be lower."]}, "run_times": {"this_property": ["G₀W₀@r²SCAN quasiparticle energies with their ground state, 4 runs (32 atoms): from 22 s (2 k-points, 909 bands, 100 eV screening cutoff) to 2.7 min (2 k-points, 1,873 bands, 165 eV screening cutoff) on 4 vCPUs (Intel Xeon), summing to 5.3 min.", "G₀W₀@r²SCAN quasiparticle energies with their ground state, 2 runs (32 atoms): 18 s (16 k-points, 909 bands, 100 eV screening cutoff) and 70 s (2 k-points, 3,658 bands, 260 eV screening cutoff) on 16 vCPUs (AMD EPYC).", "r²SCAN single point with band energies (32 atoms, 36 k-points, bands at 2 k-points): 13 s on 4 vCPUs (Intel Xeon).", "r²SCAN+SOC single point with band energies (32 atoms, 36 k-points, with a search for the band edges over many further k-points): 24 s on 16 vCPUs (Intel Xeon).", "Together these used 52 vCPU-minutes."]}}